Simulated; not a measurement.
{"formula": "BiAsS3", "space_group": "Pnma", "property": "band gap", "method": {"name": "HSE06, without phonons or spin–orbit coupling, but for the values that name the coupling", "program": "dft", "known_error": "In our tests on 56 compounds of Tl, Pb or Bi, HSE06 without spin–orbit coupling missed the measured gap by 0.5 eV on average, and was usually too wide."}, "notes": ["The change that spin–orbit coupling makes to the gap is from HSE06 made self-consistent with it.", "The gap with the coupling is the one to compare with measurement.", "In our tests on 16 gaps under 4 eV, HSE06 with the coupling was 0.2 eV narrower than measured on average, and it can be 1 eV narrower in an ionic crystal.", "The remaining notes are on the crystal's structure and ground state.", "The ground state's two gaps alone don't show whether spin–orbit coupling has inverted the bands."], "caution": "Some of these results are doubtful; see the notes after them.", "values": {"band_gap_eV": 1.18, "gap_type": "direct", "valence_top_at": "Γ", "conduction_bottom_at": "Γ", "least_direct_gap_eV": 1.18, "band_gap_with_spin_orbit_eV": 0.52, "least_direct_gap_with_spin_orbit_eV": 0.52}, "structure": {"cell": {"a": 7.889, "b": 9.791, "c": 6.417}, "sites": [["Bi", "4a", 0, 0, 0], ["As", "4c", 0.0192, 0.25, 0.483], ["S", "4c", 0.1103, 0.25, 0.8186], ["S", "8d", 0.1764, 0.0733, 0.3614]], "relaxed_in": "r²SCAN+rVV10", "starting_structure": "a calculated one from the Alexandria database"}, "ground_state": {"method": "r²SCAN+rVV10", "program": "dft", "energy_above_hull_meV_per_atom": 45, "band_gap_eV": 0.89, "band_gap_with_spin_orbit_eV": 0.35, "magnetic_order": "none"}, "notes_on_the_results": {"notes": ["In so narrow a gap the coupling may have inverted the bands, which this calculation doesn't check.", "The remaining notes are on the crystal's structure and ground state.", "The crystal's relaxation began in space group Pna2_1 with 20 atoms in the primitive cell, and ended within 0.03 Å of the higher symmetry of space group Pnma."]}, "run_times": {"this_property": ["HSE06 single point with band energies (20 atoms, 54 k-points, bands at 3 k-points): 66 s on 32 vCPUs (AMD EPYC).", "HSE06 single point with band energies, 2 runs (20 atoms): 24 s (8 k-points, bands at 2 k-points) and 50 s (24 k-points, bands at 3 k-points) on 16 vCPUs (AMD EPYC).", "HSE06+SOC single point (20 atoms, 24 k-points): 3.0 min on 32 vCPUs (AMD EPYC).", "Together these used 2.5 vCPU-hours."]}}